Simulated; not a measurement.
{"formula": "ScInSe2", "space_group": "R-3m", "property": "band gap", "method": {"name": "HSE06, without phonons or spin–orbit coupling, but for the values that name the coupling", "program": "dft"}, "notes": ["Coordinates of k are in the reciprocal axes of the conventional cell."], "values": {"band_gap_eV": 0.48, "gap_type": "indirect", "valence_top_at": "zone-boundary point k = (0, 0, 1.5)", "conduction_bottom_at": "zone-boundary point k = (0, 0.5, 1)", "least_direct_gap_eV": 1.45, "least_direct_gap_at": "zone-boundary point k = (0, 0, 1.5)", "band_gap_with_spin_orbit_eV": 0.46}, "structure": {"cell": {"a": 3.896, "c": 22.827}, "sites": [["Sc", "3a", 0, 0, 0], ["In", "3b", 0, 0, 0.5], ["Se", "6c", 0, 0, 0.2665]], "relaxed_in": "r²SCAN+rVV10", "starting_structure": "a calculated one, made by putting other elements into a structure from the Materials Project or the Crystallography Open Database and relaxing it with the learned potential PET-OMat"}, "ground_state": {"method": "r²SCAN+rVV10", "program": "dft", "energy_above_hull_meV_per_atom": 36, "band_gap_eV": 0.24, "magnetic_order": "none"}, "notes_on_the_results": {"notes": ["The gap with spin–orbit coupling is HSE06's, less the 0.02 eV that the coupling takes from the gap in r²SCAN on this structure."], "on_the_method": {"known_error": "In our tests on 27 semiconductors to which it gave under 1 eV, HSE06 missed the measured gap by 0.2 eV on average."}}, "run_times": {"this_property": ["HSE06 single point with band energies (4 atoms, 196 k-points, bands at 3 k-points): 12 s on 16 vCPUs (AMD EPYC).", "r²SCAN single point, 2 runs (4 atoms): 4 s (400 k-points) and 6 s (100 k-points) on 4 vCPUs.", "r²SCAN single point with band energies, 2 runs (4 atoms, 256 k-points): 5 s (bands at 53 k-points) and 6 s (bands at 150 k-points) on 4 vCPUs (AMD EPYC 9R45).", "r²SCAN+SOC single point with band energies (4 atoms, 196 k-points, with a search for the band edges over many further k-points): 7 s on 16 vCPUs (AMD EPYC).", "Together these used 6.5 vCPU-minutes.", "Of these, the runs added for a study of the band edges with spin–orbit coupling (methods run: r²SCAN, r²SCAN+SOC) used 3.3 vCPU-minutes.", "A calculation may also rest on runs that weren't added for it."]}}